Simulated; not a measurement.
{"formula": "C24H24N6O8S2Zn", "space_group": "P-1", "property": "relaxed structure and formation energy", "method": {"name": "r²SCAN+rVV10", "program": "dft", "known_error": "On molecular and organic crystals with hydrogen in our tests, none with a Hubbard U, it put 14 formation energies 0.1 eV per atom below their measured enthalpies, and made volumes 5% too small, on average. Its competing phases and elements may have used any of our builds. Put on one zero, their energies agreed within 0.13 meV per atom in nine of ten, but about one magnetic run in fifty ended in another state."}, "notes": ["The hull is built from a list of measured and predicted phases of these elements, in the same method. Most of those were relaxed by a learned potential and then loosely by DFT, which in a few left the potential's cell as it was.", "The formation energy leaves out zero-point energy, which matters with so much hydrogen, and in our tests those of compounds rich in N–H bonds lay 0.06 to 0.19 eV per atom below their measured enthalpies.", "An organic compound can lie far above the hull and still keep, since its bonds change only over high barriers.", "The groups are judged by their atoms' distances, and leave out bonds to metals.", "A label such as N1 counts that element's sites, in the structure's order.", "The formation energy is relative to N₂ molecules, H₂ molecules, hcp Zn, graphite, O₂ molecules and orthorhombic S₈.", "Our list of phases has no other structure of this formula, so none was compared.", "The gap in r²SCAN+rVV10 is typically 20 to 30% too narrow, by our tests."], "values": {"formation_energy_eV_per_atom": -0.275, "energy_above_hull_meV_per_atom": 241, "cohesive_energy_eV_per_atom": 4.9, "band_gap_eV": 1.89, "gap_is_direct": false, "least_direct_gap_eV": 1.98, "density_g_per_cm3": 1.86, "volume_Å3_per_atom": 8.98, "magnetic_order": "none", "covalent_groups_of_non_metals_per_formula_unit": {"C12H10N3O3S": 2, "H2O": 2}, "dimensions_of_bonding": 1, "is_polar": false, "nearest_neighbours_Å": {"H–O": 0.98, "N–H": 1.02, "H–C": 1.08, "N–N": 1.26, "C–C": 1.38, "O–S": 1.46, "Zn–O": 2.12}, "neighbours": {"N1 and N3": "1 N at 1.26 Å and 1 C at 1.40 to 1.41 Å (N–N–C 114 to 115°)", "N2": "2 H at 1.02 Å (108° apart), 1 C at 1.42 Å and 1 Zn at 2.16 Å (C–N–Zn 121°)", "H1, H4, H5, H6, H7, H10, H11 and H12": "1 C at 1.08 to 1.09 Å", "H2": "1 N at 1.02 Å, facing 1 O at 2.03 Å (N–H···O 155°)", "H3": "1 O at 0.99 Å, facing 1 O at 1.70 Å (O–H···O 174°)", "H8": "1 O at 0.98 Å, facing 1 O at 1.82 Å (O–H···O 152°)", "H9": "1 N at 1.02 Å, facing 1 O at 2.32 Å (N–H···O 160°)", "Zn": "4 O (2 at 2.12 and 2 at 2.13 Å) and 2 N at 2.16 Å [ZnO₄N₂ octahedron]", "C1": "2 C at 1.39 and 1.40 Å (121° apart) and 1 S at 1.76 Å", "C2, C9 and C12": "2 C at 1.39 to 1.40 Å and 1 N at 1.40 to 1.42 Å", "C3, C4, C5, C6, C7, C8, C10 and C11": "1 H at 1.08 to 1.09 Å and 2 C at 1.38 to 1.40 Å (C–C–C 119 to 120°)", "O1 and O4": "1 S at 1.46 to 1.47 Å", "O2": "1 S at 1.47 Å and 1 Zn at 2.12 Å (S–O–Zn 135°)", "O3": "2 H at 0.98 and 0.99 Å (103° apart) and 1 Zn at 2.13 Å", "S": "3 O (1 at 1.46 and 2 at 1.47 Å) and 1 C at 1.76 Å"}, "lowest_mixture_of_other_formulas": [{"formula": "C", "share_of_atoms": 0.339}, {"formula": "(NH4)2CO3·H2O", "space_group": "Pnma", "share_of_atoms": 0.262, "formation_energy_eV_per_atom": -0.855, "structure_is_from": "OQMD"}, {"formula": "NH4CH2O2N", "space_group": "Ibam", "share_of_atoms": 0.169, "formation_energy_eV_per_atom": -0.731, "structure_is_from": "the Materials Project"}, {"formula": "(NH4)2SO4", "space_group": "Pna2_1", "share_of_atoms": 0.115, "formation_energy_eV_per_atom": -0.92, "structure_is_from": "the Materials Project"}, {"formula": "(NH4)2S", "space_group": "Fm-3m", "share_of_atoms": 0.085, "formation_energy_eV_per_atom": -0.377, "structure_is_from": "OQMD"}, {"formula": "ZnS", "space_group": "F-43m", "share_of_atoms": 0.031, "formation_energy_eV_per_atom": -0.973, "structure_is_from": "the Materials Project"}], "energy_above_that_mixture_meV_per_atom": 241}, "structure": {"cell": {"a": 5.848, "b": 6.85, "c": 15.233, "alpha": 100.96, "beta": 99.56, "gamma": 96.75}, "sites": [["N", "2i", 0.1753, 0.7606, 0.5305], ["N", "2i", 0.2508, 0.2492, 0.0838], ["N", "2i", 0.3888, 0.7428, 0.5508], ["H", "2i", 0.0491, 0.3584, 0.2267], ["H", "2i", 0.1757, 0.3753, 0.0797], ["H", "2i", 0.211, 0.6803, 0.9672], ["H", "2i", 0.1818, 0.8662, 0.6947], ["H", "2i", 0.2574, 0.3261, 0.5505], ["H", "2i", 0.2137, 0.3539, 0.3876], ["H", "2i", 0.2796, 0.8498, 0.2465], ["H", "2i", 0.3626, 0.8042, 0.0574], ["H", "2i", 0.3843, 0.2509, 0.0485], ["H", "2i", 0.3497, 0.8696, 0.8554], ["H", "2i", 0.4136, 0.3523, 0.7159], ["H", "2i", 0.4354, 0.8645, 0.4104], ["Zn", "1a", 0, 0, 0], ["C", "2i", 0.0753, 0.2554, 0.7435], ["C", "2i", 0.0991, 0.7626, 0.4382], ["C", "2i", 0.1416, 0.2909, 0.5959], ["C", "2i", 0.1638, 0.8081, 0.2909], ["C", "2i", 0.2175, 0.3103, 0.2443], ["C", "2i", 0.2288, 0.3038, 0.6876], ["C", "2i", 0.2509, 0.8161, 0.3817], ["C", "2i", 0.3099, 0.3091, 0.3339], ["C", "2i", 0.3424, 0.249, 0.1762], ["C", "2i", 0.349, 0.8163, 0.7123], ["C", "2i", 0.4428, 0.8178, 0.8018], ["C", "2i", 0.4707, 0.7499, 0.6434], ["O", "2i", 0.0781, 0.4478, 0.908], ["O", "2i", 0.0871, 0.0893, 0.8825], ["O", "2i", 0.2725, 0.82, -0.0002], ["O", "2i", 0.4349, 0.32, 0.8767], ["S", "2i", 0.1793, 0.2807, 0.861]], "relaxed_in": "r²SCAN+rVV10", "before_relaxation": {"source": "a measured one from the Crystallography Open Database", "space_group": "P-1", "cell": {"a": 5.975, "b": 6.978, "c": 15.374, "alpha": 99.92, "beta": 100.4, "gamma": 96.93}, "sites": [["N", "2i", 0.1804, 0.7629, 0.5287], ["N", "2i", 0.2464, 0.2431, 0.0853], ["N", "2i", 0.3887, 0.7466, 0.549], ["H", "2i", 0.081, 0.353, 0.2305], ["H", "2i", 0.187, 0.348, 0.0841], ["H", "2i", 0.212, 0.701, 0.9743], ["H", "2i", 0.214, 0.851, 0.6924], ["H", "2i", 0.227, 0.321, 0.5643], ["H", "2i", 0.234, 0.35, 0.3776], ["H", "2i", 0.256, 0.835, 0.2502], ["H", "2i", 0.346, 0.814, 0.049], ["H", "2i", 0.355, 0.254, 0.0605], ["H", "2i", 0.365, 0.865, 0.8462], ["H", "2i", 0.366, 0.342, 0.7098], ["H", "2i", 0.41, 0.854, 0.4019], ["Zn", "1a", 0, 0, 0], ["C", "2i", 0.0736, 0.2602, 0.7456], ["C", "2i", 0.1024, 0.7607, 0.4349], ["C", "2i", 0.1329, 0.2924, 0.5987], ["C", "2i", 0.161, 0.8004, 0.2881], ["C", "2i", 0.2208, 0.3033, 0.2448], ["C", "2i", 0.221, 0.3062, 0.6901], ["C", "2i", 0.25, 0.8096, 0.3785], ["C", "2i", 0.3146, 0.3035, 0.3341], ["C", "2i", 0.3417, 0.2431, 0.1781], ["C", "2i", 0.3537, 0.8192, 0.71], ["C", "2i", 0.4477, 0.8207, 0.799], ["C", "2i", 0.4715, 0.7544, 0.6427], ["O", "2i", 0.0847, 0.448, 0.9074], ["O", "2i", 0.09, 0.0983, 0.885], ["O", "2i", 0.2666, 0.8212, 0], ["O", "2i", 0.4287, 0.3199, 0.8776], ["S", "2i", 0.1797, 0.2848, 0.8627]]}}, "measured": ["Measured at an unlisted temperature: a = 5.975 Å, b = 6.978 Å, c = 15.374 Å, α = 99.92°, β = 100.40° and γ = 96.93° (Dalton Transactions, 2009; COD 7000732). The relaxed volume is 4.8% smaller. In the measured cell, the relaxed fractional coordinates put every atom but H within 0.08 Å of its measured place, and every H within 0.31 Å. A measured place of H is often rough, above all where it was found with X-rays, which hardly see H and put it too near the atom that it is bonded to."], "notes_on_the_results": {"notes": ["DFT reaches this structure both by itself and after a learned potential has taken the relaxation's first steps. No distortion of lower symmetry was looked for, except any that an order of spins or orbitals brings, so the crystal may be unstable against one.", "Through its 2 N and 4 O, Zn shares corners with 2 S. Through its 3 O, S shares a corner with 1 Zn. That count leaves out C.", "The strongest bonds, judged by their lengths, form chains, and the shortest contact between those is H–O at 1.70 Å. Between atoms other than H it is O–O at 2.68 Å.", "No moments survive from a start with parallel spins.", "The band gap is indirect, from the zone-boundary point k = (0, 0.5, 0) to the zone-boundary point k = (−0.5, 0.5, 0.5). The least direct gap lies at the zone-boundary point k = (0, 0.5, 0). Here k is in the reciprocal axes of the conventional cell."]}, "run_times": {"relaxation_and_ground_state": ["The learned potential PET-MAD, first guess at the structure, which DFT may not use (65 atoms): 35 s on 4 vCPUs (Intel Xeon).", "r²SCAN+rVV10 single point, 2 runs (65 atoms, 24 k-points, spin-polarised): 18 to 23 s each on 16 vCPUs (AMD EPYC).", "r²SCAN+rVV10 relaxation, 4 runs (65 atoms): from 25 s (12 k-points, 8 steps) to 59 s (24 k-points, 14 steps) on 16 vCPUs (AMD EPYC), summing to 2.4 min.", "r²SCAN+rVV10 single point with band energies, 3 runs (65 atoms, 24 k-points): from 18 s (bands at 15 k-points) to 29 s (bands at 80 k-points) on 16 vCPUs (AMD EPYC), summing to 66 s.", "Together these used 70 vCPU-minutes."]}}